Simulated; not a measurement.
{"step": "SiCl2F* → SiClF* + Cl*", "face": "NiSi₂(111)", "about": "Part of a network of reactions for the thermal atomic layer deposition of NiSi2 on itself. The slab was cut from the crystal at rev-vdW-DF2's lattice (a = 5.437 Å), and is 10.9 Å thick, with its lowest 50% of atoms held and Si outermost. In rev-vdW-DF2 it had the lowest surface energy of 18 endings of 9 low-index faces that aren't polar, each in its smallest cell, at chemical potentials midway between those of the film's equilibria with its two neighbouring solids. In rev-vdW-DF2's tests of this slab with Cl, CO and an adatom, a finer k-mesh than the energies' moved an energy of adsorption by up to 0.02 eV (2.5%), a wider cell (where the site was the same) by 0.009 eV (1.1%), and more held layers by 0.01 eV (1.2%), where the percentages are of those energies' mean size.", "method": "Plane-wave PAW DFT in our DFT code. rev-vdW-DF2 made the structures and vibrations, from starts that learned potentials proposed, and r²SCAN+rVV10, optB88-vdW and RPBE are single points on those structures. optB88-vdW is close kin to rev-vdW-DF2, so their agreement shows little, and RPBE has no dispersion, so it binds large fragments too weakly. A star marks what is adsorbed. Each fragment is alone in its cell on a clean face, where a film that grows is crowded and rough. Energies are electronic, with no zero-point energy unless they say so. The slab is Ni36Si72, with its lowest 54 atoms held, in a cell of 1.15 nm² by 27.5 Å, with a dipole correction. Its k-mesh is 2×2 shifted for structures and 3×3 shifted for energies, which are extrapolated from a Gaussian smearing of 0.2 eV. Each energy had a search for lower electronic states. rev-vdW-DF2's also tested for a magnet, and the other methods have spin only where it found one. Wavenumbers are with the slab held still, so by the reduced mass the stretch of a bond to one of its atoms is too low, by up to about half where that atom is much the lighter. Reactants and products are each at their lowest found, and apart, from runs that aren't among those timed here. Atoms count as bonded within 1.22 times the sum of their covalent radii plus 0.1 Å, and hollows of different stacking aren't told apart.", "search": "The learned potential PET-MAD began 18 scans and 40 guesses with the bonds half made, and refined the lowest, which it also tried at 24 other places. Another learned potential climbed from 32 copies of the lowest tops. DFT tried 3 of the lowest paths, and a lower one may exist. Moves between sites and conformers are taken to be faster than the step. One calculator jumped between all these structures, which is the likely cause of any warning on its trajectory's energy.", "known_errors": ["Against 15 barriers of small molecules on Ru, Rh, Ir and NiAl, derived from measurements (three are those of functionals that match molecular beams, one of them RPBE), the mean absolute error was 0.41 eV (46% of the mean size) in rev-vdW-DF2, 0.50 (55%) in r²SCAN+rVV10, 0.35 (39%) in optB88-vdW and 0.16 (18%) in RPBE. On average rev-vdW-DF2 put the 7 from the gas 0.56 eV (77%) too low, the 5 splittings on the surface 0.29 eV (31%) too low and the 3 recombinations 0.28 eV (22%) too high. In rev-vdW-DF2, 29 differences between them of over 0.2 eV (0.87 on average) were 58% off, and 86% had the right sign. So rev-vdW-DF2 missed our pass mark (0.2 eV and 25%, with differences under 50% off and 85% right in sign). RPBE met it. Trends between faces are barely tested. No measured case had a halogen, a precursor or a large ligand, or was on Mo or a silicide.", "A random 162 steps were searched again on PET-MAD alone, about three times as hard and from another seed. In rev-vdW-DF2 its top was over 0.1 eV lower (about 14% of a typical barrier) in 24, and that much higher in 11. Only 10 of the lower ones were converged saddles that lead to the products, and those were at most 0.5 eV lower.", "As a test of the program alone, VASP made r²SCAN+rVV10 single points on the same structures for 1099 steps of smaller fragments without spin. Its barriers differed from our DFT code's by a mean 0.004 eV (0.6% of their mean size), and by at most 0.03."], "outcome": "The top is a saddle that was converged on DFT's forces, with a negative curvature along its mode. DFT relaxations from its two sides gave the structures before and after it. Those could stop at 0.05 eV/Å, so either may be a shelf and no true minimum.", "top_above_the_reactants_eV": {"rev-vdW-DF2": 0.79, "r²SCAN+rVV10": 0.93, "optB88-vdW": 0.87, "RPBE": 0.98, "range": "0.19 eV, 21% of their mean size (0.14 eV without RPBE)"}, "reaction_energy_eV": {"rev-vdW-DF2": 0.13, "r²SCAN+rVV10": 0.22, "optB88-vdW": 0.14, "RPBE": 0.12, "range": "0.10 eV, 66% of their mean size (0.09 eV without RPBE)", "signs": "agree"}, "rates": {"about": "By transition-state theory, at kT/h over the highest in free energy of the top and the two sides, with no tunnelling, diffusion or count of equivalent paths. Where two fragments meet, a constant is per site, and is to be multiplied by both coverages. The adsorbate's atoms vibrate harmonically on a rigid slab, with imaginary modes and those under 50 cm⁻¹ raised to that, which understates the entropy of what is loosely bound.", "°C": [200, 300, 400], "forward": {"rev-vdW-DF2_zero_point_change_to_the_top_eV": -0.02, "rev-vdW-DF2_prefactor_over_the_top_at_300_°C_per_s": "2.0e+12", "log10_rate_constant_per_s": {"rev-vdW-DF2": [4.1, 5.5, 6.6], "r²SCAN+rVV10": [2.6, 4.4, 5.6], "optB88-vdW": [3.2, 4.8, 6.0], "RPBE": [2.1, 3.9, 5.2], "range": [2.0, 1.6, 1.4], "range_without_RPBE": [1.5, 1.1, 1.0]}}, "backward": {"rev-vdW-DF2_zero_point_change_to_the_top_eV": 0.0, "rev-vdW-DF2_prefactor_over_the_top_at_300_°C_per_s": "1.2e+12", "log10_rate_constant_per_s": {"rev-vdW-DF2": [5.0, 6.2, 7.1], "r²SCAN+rVV10": [4.5, 5.9, 6.8], "optB88-vdW": [4.3, 5.7, 6.6], "RPBE": [2.9, 4.5, 5.6], "range": [2.1, 1.7, 1.5], "range_without_RPBE": [0.7, 0.5, 0.5]}}}, "in_rev-vdW-DF2": {"apart": {"SiCl2F*": "Si to 1 Si", "Cl*": "Cl to 1 Si", "SiClF*": "Si to 2 Si"}, "along_the_path": {"before": {"eV_against_the_top_on_the_structures_mesh": -0.25, "parting_Si2–Cl3_Å": 2.09, "bonded": "Si to 1 Ni and 1 Si"}, "top": {"eV_against_the_top_on_the_structures_mesh": 0.0, "parting_Si2–Cl3_Å": 2.29, "bonded": "Si to 1 Ni and 2 Si; Cl to 1 Si"}, "after": {"eV_against_the_top_on_the_structures_mesh": -0.3, "parting_Si2–Cl3_Å": 3.46, "bonded": "Si to 1 Ni and 1 Si; Cl to 1 Si"}}, "at_the_top": {"bonds_to_the_slab_Å": {"Si2–Ni(s)": [2.31], "Si2–Si(s)": [2.51, 2.89], "Cl3–Si(s)": [2.48]}, "own_bonds_Å": {"F1–Si2": 1.62, "Si2–Cl3": 2.29, "Si2–Cl4": 2.07}, "bader_charge_e": -0.26, "bader_charges_e": {"F1": -0.86, "Si2": 1.97, "Cl3": -0.65, "Cl4": -0.73}, "work_function_eV": {"clean": 4.74, "with_it": 5.09}, "d_band_centre_of_the_bonded_atoms_when_clean_eV": -2.67, "largest_move_of_a_slab_atom_Å": 0.19, "wavenumbers_cm-1": "73i 51 68 78 115 152 161 230 278 309 521 800", "structure_Å": "F1 0.00 0.00 2.38; Si2 1.23 -0.79 1.69; Cl3 0.33 -2.78 2.37; Cl4 2.84 -0.65 2.99; Ni(s) 1.49 -1.28 -0.55; Si(s) 1.56 1.08 0.04; Si(s) -0.42 -2.47 0.03"}}, "run_times": ["a search for a fragment's poses with the learned potential PET-MAD (112 atoms): 587 s on 16 vCPUs (AMD EPYC).", "a search for a step's saddles with the learned potential PET-MAD (112 atoms): 2,237 s on 16 vCPUs (Intel Xeon).", "rev-vdW-DF2 search for a saddle and its ends in our DFT code, with the learned potential PET-MAD choosing the steps (112 atoms): 1,206 s on 16 vCPUs (AMD EPYC).", "rev-vdW-DF2 relaxation of a slab in our DFT code (108 atoms): 33 s on 16 vCPUs (AMD EPYC).", "rev-vdW-DF2 single point on a slab in our DFT code, with a search for lower electronic states, 3 runs (108 to 112 atoms): 26 to 475 s each on 16 vCPUs (AMD EPYC, Intel Xeon).", "r²SCAN+rVV10 single point on a slab in our DFT code, with a search for lower electronic states, 2 runs (108 to 112 atoms): 128 to 313 s each on 16 vCPUs (AMD EPYC).", "optB88-vdW single point on a slab in our DFT code, with a search for lower electronic states, 2 runs (108 to 112 atoms): 47 to 81 s each on 16 vCPUs (AMD EPYC).", "RPBE single point on a slab in our DFT code, with a search for lower electronic states, 2 runs (108 to 112 atoms): 42 to 45 s each on 16 vCPUs (AMD EPYC).", "searches for saddles and their ends with a learned potential, and not DFT (112 atoms): 6 s on one shared H100.", "rev-vdW-DF2 force constants of an adsorbate by finite differences in our DFT code (112 atoms): 533 s on 16 vCPUs (Intel Xeon)."]}